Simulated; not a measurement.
{"formula": "CsBrF6", "space_group": "R-3", "property": "refractive index and optical absorption", "method": {"name": "r²SCAN by independent particles, moved to HSE06's gap, without excitons, local fields, phonons or spin–orbit coupling", "program": "dft", "known_error": "In our tests on 54 crystals with direct gaps over 1.2 eV, it missed the refractive index measured below the gap by 3% on average, while Abbe numbers were about a quarter too high, and absorption near the edge was often only half the measured."}, "notes": ["The onsets rest on HSE06's gap, which is too narrow in such halides, and leave out excitons, which lower a real edge and so take back part of that error. In our tests on five, that gap lay from 1.5 eV under the measured edge of absorption to 0.3 above it.", "Coordinates of k are in the reciprocal axes of the conventional cell.", "The remaining notes are on the crystal's structure and ground state.", "The gap of a halide in r²SCAN is typically 25 to 35% too narrow, by our tests."], "caution": "Some of these results are doubtful; see the notes after them.", "values": {"refractive_index_at_long_wavelengths": 1.7, "electronic_permittivity": 2.88, "refractive_index_at_589_nm": 1.74, "birefringence_at_long_wavelengths": 0.006, "birefringence_at_589_nm": 0.004, "abbe_number": 24, "onset_of_direct_absorption_at_1_per_μm_eV": 5.26, "onset_above_band_gap_eV": 0.0, "onset_of_direct_absorption_at_10_per_μm_eV": 5.28, "direct_absorption_at_589_nm_per_μm": 0, "efficiency_of_an_ideal_solar_cell_0.5_μm_thick_by_direct_absorption_percent": 0.0}, "structure": {"cell": {"a": 7.886, "c": 8.006}, "sites": [["Cs", "3a", 0, 0, 0], ["Br", "3b", 0, 0, 0.5], ["F", "18f", 0.0521, 0.2139, 0.6377]], "relaxed_in": "r²SCAN", "starting_structure": "a measured one from the Crystallography Open Database"}, "ground_state": {"method": "r²SCAN", "program": "dft", "energy_above_hull_meV_per_atom": 0, "magnetic_order": "none"}, "notes_on_the_results": {"notes": ["Every transition is moved up by 0.93 eV, which makes the least direct gap 5.26 eV, as in HSE06. That is also its band gap.", "The transition across r²SCAN's least direct gap, at the zone-boundary point k = (0.5, 0, 0.5), is allowed: its Kane energy 2|p|²/m is 1.06 eV, as a mean over polarisations (1.6 across c and 0.02 along c). Another strong transition lies only 0.06 eV higher, and isn't counted.", "The polarisations' onsets lie close together: their spread, from where one reaches 1 per μm to where all do, is 0.03 eV.", "Up to 12 eV, the mean ε₂, smoothed, has peaks of 12 at 5.5 eV, 2.7 at 7.1 eV, 13 at 8.7 eV and 0.49 at 10.2 eV.", "Spin–orbit coupling, which is left out, narrows the least direct gap by 0.23 eV, and may move the onsets by as much."]}, "run_times": {"this_property": ["HSE06 single point with band energies (8 atoms, 54 k-points, bands at 2 k-points): 9 s on 16 vCPUs (AMD EPYC).", "r²SCAN single point with independent-particle optics, 2 runs (8 atoms, 128 k-points): 7 s (1 k-point for the optics, 17 empty bands) and 5.3 min (30 empty bands) on 4 vCPUs (AMD EPYC).", "Together these used 24 vCPU-minutes."]}}